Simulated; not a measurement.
{"formula": "Cs2NiVS4", "space_group": "C2/c", "property": "relaxed structure and formation energy", "method": {"name": "r²SCAN+rVV10", "program": "dft"}, "notes": ["A learned potential took the relaxation's first steps, and DFT finished it. No distortion of lower symmetry was looked for, except any that an order of spins or orbitals brings, so the crystal may be unstable against one.", "The hull is built from a list of measured and predicted phases of these elements, in the same method. Most of those were relaxed by a learned potential and then loosely by DFT, which in a few left the potential's cell as it was.", "In our tests the cohesive energies of 22 transition metals missed by 0.4 eV per atom on average, and a compound carries its elements' errors in proportion.", "A label such as S1 counts that element's sites, in the structure's order.", "Its gap is called direct or indirect in the zone of the magnetic cell, which is twice as large as the crystal's primitive cell and folds its bands.", "r²SCAN's large moments can open a gap in a chalcogenide or pnictide of Fe, Co or Ni that is really a metal, as FeSe is, though a real gap may also be over twice as wide.", "r²SCAN+rVV10 can choose the wrong magnetic order, or give one to a crystal that really has none."], "values": {"formation_energy_eV_per_atom": -1.241, "energy_above_hull_meV_per_atom": 0, "cohesive_energy_eV_per_atom": 4.2, "band_gap_eV": 0.56, "gap_is_direct": false, "least_direct_gap_eV": 0.58, "density_g_per_cm3": 3.75, "volume_Å3_per_atom": 27.88, "magnetic_order": "antiferromagnetic", "kind_of_order_is_decided_in_this_method": true, "net_moment_μB_per_formula_unit": 0.0, "dimensions_of_bonding": 3, "is_polar": false, "nearest_neighbours_Å": {"V–S": 2.16, "Ni–S": 2.23, "Cs–S": 3.45}, "neighbours": {"Cs": "8 S at 3.45 to 3.87 Å [2 more S at 4.23 to 4.32 Å]", "Ni": "4 S (2 at 2.23 and 2 at 2.24 Å) and 2 V at 2.64 and 2.73 Å [NiS₄ tetrahedron, angles 101 to 113°]", "V": "4 S (2 at 2.16 and 2 at 2.18 Å) and 2 Ni at 2.64 and 2.73 Å [VS₄ tetrahedron]", "S1": "1 V at 2.18 Å, 1 Ni at 2.24 Å (V–S–Ni 76°) and 4 Cs at 3.45 to 3.56 Å", "S2": "1 V at 2.16 Å, 1 Ni at 2.23 Å (V–S–Ni 74°) and 4 Cs at 3.73 to 3.87 Å"}, "shortest_distances_of_other_pairs_Å": {"Cs–Cs": 3.93}, "lowest_mixture_of_other_formulas": [{"formula": "Cs3VS4", "space_group": "Pnma", "share_of_atoms": 0.571, "formation_energy_eV_per_atom": -1.453, "structure_is_from": "the Materials Project"}, {"formula": "Cs2Ni3S4", "space_group": "Fmmm", "share_of_atoms": 0.161, "formation_energy_eV_per_atom": -0.908, "structure_is_from": "the Materials Project"}, {"formula": "NiS", "space_group": "P6_3/mmc", "share_of_atoms": 0.143, "formation_energy_eV_per_atom": -0.506}, {"formula": "V3S4", "space_group": "C2/m", "share_of_atoms": 0.125, "formation_energy_eV_per_atom": -1.323, "structure_is_from": "the Materials Project"}], "energy_above_that_mixture_meV_per_atom": -27}, "structure": {"cell": {"a": 13.649, "b": 5.372, "c": 13.752, "beta": 117.78}, "sites": [["Cs", "8f", 0.164, 0.2413, 0.0816], ["Ni", "4e", 0, 0.0043, 0.25], ["V", "4e", 0, 0.4955, 0.25], ["S", "8f", 0.0767, 0.2597, 0.6788], ["S", "8f", 0.1227, 0.2597, 0.3748]], "relaxed_in": "r²SCAN+rVV10", "before_relaxation": {"source": "a calculated one from the Alexandria database", "space_group": "Fddd", "origin_choice": 2, "cell": {"a": 5.448, "b": 14.22, "c": 24.826}, "sites": [["Cs", "16g", 0.125, 0.125, 0.3003], ["Ni", "8a", 0.125, 0.125, 0.125], ["V", "8b", 0.125, 0.125, 0.625], ["S", "32h", 0.1175, 0.2869, 0.8261]]}}, "notes_on_the_results": {"notes": ["The crystal's relaxation began in space group Fddd with 16 atoms in the primitive cell, and didn't keep that symmetry.", "Through its 4 S, Ni shares edges with 2 V. Through its 4 S, V shares edges with 2 Ni. That count leaves out Cs.", "The formation energy is relative to bcc Cs, ferromagnetic fcc Ni, bcc V and orthorhombic S₈.", "Another structure of this formula, one from Alexandria in space group Fddd, lies 7 meV per atom above the crystal."], "on_the_method": {"known_error": "On compounds with a large volume per atom in our tests, it missed measured formation enthalpies by 0.06 eV per atom and volumes by 1.7% on average. Its competing phases and elements may have used any of our builds. Put on one zero, their energies agreed within 0.13 meV per atom in nine of ten, but about one magnetic run in fifty ended in another state."}}, "run_times": {"relaxation_and_ground_state": ["The learned potential PET-OMat, first guess at the structure, which DFT may not use (16 atoms): 7 s on 4 vCPUs (AMD EPYC).", "r²SCAN+rVV10 single point, 2 runs (16 atoms): 12 s (48 k-points, light settings) and 28 s (20 k-points, spin-polarised) on 4 vCPUs.", "r²SCAN+rVV10 single point, 23 runs (spin-polarised): from 7 s (16 atoms, 48 k-points, light settings) to 2.1 min (32 atoms, 80 k-points, light settings) on 16 vCPUs, summing to 14 min.", "r²SCAN+rVV10 relaxation, 5 runs (spin-polarised): from 21 s (16 atoms, 40 k-points, 6 steps) to 3.2 min (32 atoms, 24 k-points, 24 steps) on 16 vCPUs, summing to 7.7 min.", "r²SCAN+rVV10 single point with band energies, 2 runs (32 atoms, 56 k-points, spin-polarised): 2.4 min (bands at 68 k-points) and 3.2 min (bands at 114 k-points) on 16 vCPUs.", "Together these used 7.4 vCPU-hours."]}}